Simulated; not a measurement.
{"formula": "Nb6SbTe", "space_group": "Pm-3", "property": "surface energy and work function", "of": {"face": "(1 1 1)", "terminations": ["3 Nb, with Te at 0.76 Å beneath it as cut", "Sb, with 3 Nb at 0.76 Å beneath it as cut"]}, "method": {"name": "r²SCAN on a slab", "program": "dft", "known_error": "In our r²SCAN tests, work functions were 0.2 eV too low on average and up to 0.7 (37 faces of 16 crystals), and five elements' mean surface energies within 21% of measurement; compounds' are untested."}, "notes": ["The surface stress is rough: in our test on one face of a metal, it went from 0.8 to 1.9 N/m with the mesh and the thickness.", "The cut breaks 31.2 Nb–Nb (2.64 to 3.23 Å), 12.5 Nb–Sb (2.95 Å) and 12.5 Nb–Te (2.95 Å) bonds per nm², for the two new faces together.", "The slab's two sides differ, so its energy and stress are their means, and any pair of numbers is in the order of the terminations.", "The slab is bare and stoichiometric. A learned potential (PET-OMat) chose its cut and starting positions, from which r²SCAN relaxed it, with its middle held. A reconstruction may have been missed, and no other thickness was tried.", "The values leave out spin–orbit coupling."], "values": {"mean_surface_energy_J_per_m2": 2.09, "work_function_eV": [3.54, 4.05], "mean_tensile_surface_stress_averaged_over_directions_N_per_m": 1.5, "outer_atoms_move_out_from_slab_middle_A": [{"Nb": -0.13}, {"Sb": -0.04}]}, "structure": {"cell": {"a": 5.272}, "sites": [["Nb", "6f", 0.2501, 0, 0.5], ["Sb", "1a", 0, 0, 0], ["Te", "1b", 0.5, 0.5, 0.5]], "relaxed_in": "r²SCAN", "starting_structure": "a guess, made by putting other elements into another crystal's structure, and relaxing or resizing it with learned potentials", "slab": {"atoms": 32, "thickness_A": 12.2, "surface_cell": {"a": 7.46, "b": 7.46, "gamma": 60.0}}}, "ground_state": {"method": "r²SCAN", "program": "dft", "energy_above_hull_meV_per_atom": 1, "magnetic_order": "none"}, "notes_on_the_results": {"notes": ["Another cut of this face gives 2.08 J/m²."]}, "run_times": {"this_property": ["The learned potential PET-OMat, first guess at the structure, which DFT may not use (8 atoms): 13 s on 4 vCPUs (AMD EPYC).", "The learned potential PET-OMat, screening and relaxations of candidate slabs, 3 runs (at most 112 atoms): from 53 s (1 face) to 2.4 min (9 faces) on 16 vCPUs (AMD EPYC), summing to 4.7 min.", "r²SCAN relaxation in a fixed cell, 8 runs (cell with vacuum): from 19 s (32 atoms, 25 k-points, 6 steps) to 3.4 min (48 atoms, 28 k-points, 7 steps) on 16 vCPUs, summing to 10 min.", "r²SCAN single point, 13 runs: from 25 s (16 atoms, 792 k-points) to 3.8 min (64 atoms, 40 k-points, cell with vacuum) on 16 vCPUs, summing to 18 min.", "r²SCAN single point, 3 runs (8 atoms): from 60 s (1,573 k-points) to 3.0 min (1,408 k-points) on 4 vCPUs (Intel Xeon), summing to 5.8 min.", "Together these used 9.2 vCPU-hours.", "These runs were for 8 cuts of its faces together."]}}